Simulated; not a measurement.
{"formula": "PbCdOCl2", "space_group": "P2_1/c", "property": "band gap", "method": {"name": "HSE06, without phonons or spin–orbit coupling, but for the values that name the coupling", "program": "dft", "known_error": "In our tests on ten halides of Tl or Pb, HSE06 without spin–orbit coupling missed the measured gap by 0.3 eV on average, either way."}, "notes": ["The change that spin–orbit coupling makes to the gap is from HSE06 made self-consistent with it.", "In our tests on five halides of Tl or Pb, HSE06's gap with the coupling was 0.4 to 1.0 eV narrower than the measured one.", "Coordinates of k are in the reciprocal axes of the conventional cell."], "values": {"band_gap_eV": 4.37, "gap_type": "direct", "valence_top_at": "zone-boundary point k = (0.5, 0, 0)", "conduction_bottom_at": "zone-boundary point k = (0.5, 0, 0)", "least_direct_gap_eV": 4.37, "band_gap_with_spin_orbit_eV": 4.2, "least_direct_gap_with_spin_orbit_eV": 4.2}, "structure": {"cell": {"a": 6.37, "b": 12.135, "c": 5.972, "beta": 95.63}, "sites": [["Pb", "4e", 0.1719, 0.1444, 0.3228], ["Cd", "4e", 0.4676, 0.6514, 0.6263], ["O", "4e", 0.3518, 0.2456, 0.5933], ["Cl", "4e", 0.0892, 0.6565, 0.7091], ["Cl", "4e", 0.3792, 0.5389, 0.2353]], "relaxed_in": "r²SCAN", "starting_structure": "a calculated one from the Open Quantum Materials Database"}, "ground_state": {"method": "r²SCAN", "program": "dft", "energy_above_hull_meV_per_atom": 1, "band_gap_eV": 3.78, "band_gap_with_spin_orbit_eV": 3.6, "magnetic_order": "none"}, "run_times": {"this_property": ["HSE06 single point with band energies, 2 runs (20 atoms): 30 s (12 k-points, bands at 6 k-points) and 37 s (8 k-points, bands at 2 k-points) on 16 vCPUs (AMD EPYC).", "HSE06+SOC single point with band energies (20 atoms, 8 k-points, bands at 2 k-points): 2.3 min on 32 vCPUs (AMD EPYC).", "Together these used 90 vCPU-minutes."]}}